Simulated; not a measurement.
{"formula": "BaHoIO6", "space_group": "P312", "property": "relaxed structure and formation energy", "method": {"name": "r²SCAN", "program": "our DFT code", "known_error": "On compounds of trivalent lanthanides with 4f in the core in our tests, it missed measured volumes by 1.5% and five formation enthalpies by 0.1 eV per atom on average. Its competing phases and elements may have used any of our builds. Put on one zero, their energies agreed within 0.13 meV per atom in nine of ten, but about one magnetic run in fifty ended in another state."}, "notes": ["A learned potential took the relaxation's first steps, and DFT finished it. No distortion of lower symmetry was looked for, except any that an order of spins or orbitals brings, so the crystal may be unstable against one.", "The values with spin–orbit coupling rest on a further run, with no atom moved. All the others leave it out. In our tests on six compounds, our DFT code and VASP differed by 0.01 eV per atom on average in the coupling's effect on the formation energy.", "The hull is built from a list of measured and predicted phases of these elements, in the same method. Most of those were relaxed by a learned potential and then loosely by DFT, which in a few left the potential's cell as it was.", "Our list of phases has no other structure of this formula, so none was compared.", "Ho is calculated as trivalent, with its 4f electrons held in the core, so their moment and levels are left out. Its PAW file is pslibrary's, regenerated with an added f projector that was set by agreement with VASP.", "Holding 4f in the core leaves false steps in formation energy from one lanthanide to the next. In our tests against measurement, and relative to La₂O₃, the sesquioxides in plain r²SCAN are bound too weakly by 0.4 eV for each Pr, 0.25 for Nd and 0.1 for Sm, and too strongly by up to 0.1 for Tb to Er and 0.2 for Tm. Gd's and Lu's, with 4f in the valence, are 0.15 and 0.2 too weak on that scale. The steps are smaller in alloys. The energy above the hull mostly cancels these steps. A frozen 4f shell overstates the lanthanides' contraction. In our r²SCAN tests against measured cells, insulators' volumes were typically 2% too large with Pr or Nd and 1 to 2% too small with Dy to Tm, against 0.5% too large with Y, La or Lu.", "The gap in r²SCAN is usually too narrow, but the 4f levels that are left out, above all Pr's and Tb's, can really lie inside a wide gap, and make the real one narrower still.", "Its values with spin–orbit coupling are our DFT code's without it, plus the changes that VASP finds in r²SCAN, since our DFT code can't add it with our PAW files that hold 4f electrons in the core."], "structure": {"cell": {"a": 5.603, "c": 5.551}, "sites": [["Ba", "1a", 0, 0, 0], ["Ho", "1d", "1/3", "2/3", 0.5], ["I", "1f", "2/3", "1/3", 0.5], ["O", "6l", 0.4013, 0.047, 0.6947]], "relaxed_in": "r²SCAN", "before_relaxation": {"source": "a calculated one from the Alexandria database", "space_group": "P312", "cell": {"a": 5.659, "c": 5.623}, "sites": [["Ba", "1a", 0, 0, 0], ["Ho", "1d", "1/3", "2/3", 0.5], ["I", "1f", "2/3", "1/3", 0.5], ["O", "6l", 0.4014, 0.0456, 0.6949]]}}, "values": {"formation_energy_eV_per_atom": -2.09, "energy_above_hull_meV_per_atom": 0, "band_gap_eV": 2.99, "gap_is_direct": true, "least_direct_gap_eV": 2.99, "density_g_per_cm3": 5.78, "volume_Å3_per_atom": 16.77, "magnetic_order_without_4f_moments": "none", "formation_energy_with_spin_orbit_eV_per_atom": -2.079, "band_gap_with_spin_orbit_eV": 2.98, "least_direct_gap_with_spin_orbit_eV": 2.98, "dimensions_of_bonding": 3, "is_polar": false, "nearest_neighbours_Å": {"I–O": 1.89, "Ho–O": 2.25, "Ba–O": 2.72}, "neighbours": {"Ba": "6 O at 2.72 Å [BaO₆ octahedron, angles 85 to 102°]", "Ho": "6 O at 2.25 Å", "I": "6 O at 1.89 Å [IO₆ octahedron, angles 85 to 94°]", "O": "1 I at 1.89 Å, 1 Ho at 2.25 Å and 1 Ba at 2.72 Å"}, "lowest_mixture_of_other_formulas": [{"formula": "Ho6IO12", "space_group": "R-3", "share_of_atoms": 0.352, "formation_energy_eV_per_atom": -3.225, "structure_is_from": "Alexandria"}, {"formula": "Ba5I2O12", "space_group": "Pnma", "share_of_atoms": 0.308, "formation_energy_eV_per_atom": -2.07, "structure_is_from": "the Materials Project"}, {"formula": "Ba(IO3)2", "space_group": "C2/c", "share_of_atoms": 0.271, "formation_energy_eV_per_atom": -1.139, "structure_is_from": "the Materials Project"}, {"formula": "O2", "space_group": "C2/m", "share_of_atoms": 0.069, "formation_energy_eV_per_atom": -0.028, "structure_is_from": "the Materials Project"}], "energy_above_that_mixture_meV_per_atom": -7}, "notes_on_the_results": {"notes": ["Through its 6 O, Ba shares corners with 6 Ho and 6 I. Through its 6 O, Ho shares edges with 3 I, and corners with 6 Ba. Through its 6 O, I shares edges with 3 Ho, and corners with 6 Ba.", "The formation energy is relative to bcc Ba, hcp Ho (taken without spin, though weak 5d moments would lower that metal by about 20 meV per atom in r²SCAN with 4f frozen), solid I₂ and O₂ molecules.", "The relaxed crystal is itself among the listed phases, one from Alexandria.", "No moments survive from a start with parallel spins.", "The band gap is direct, at Γ.", "In VASP's r²SCAN, the gap with spin–orbit coupling is 2.96 eV, against 2.97 eV without it."]}, "run_times": {"relaxation_and_ground_state": ["The learned potential PET-OMat, first guess at the structure, which DFT may not use (9 atoms): 7 s on 4 vCPUs (AMD EPYC).", "Our DFT code, r²SCAN single point, 2 runs (9 atoms): 13 s (4×4×4 k-mesh, spin-polarised) and 20 s (7×7×7 k-mesh) on 4 vCPUs (Intel Xeon).", "Our DFT code, r²SCAN relaxation (9 atoms, 4×4×4 k-mesh, 4 steps): 15 s on 4 vCPUs (Intel Xeon).", "Our DFT code, r²SCAN single point with band energies, 2 runs (9 atoms, 4×4×4 k-mesh): 9 s (bands at 3 k-points) and 27 s (bands at 65 k-points) on 4 vCPUs (Intel Xeon)."]}}